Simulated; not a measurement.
{"formula": "Ba2Lu2O5", "space_group": "Ima2", "property": "phonon spectrum", "method": {"name": "harmonic phonons by finite displacements in r²SCAN", "program": "The DFT code for the forces and phonopy 4.13 for the interpolation, with our own scripts for the force constants and sums", "known_error": "In our tests of r²SCAN on insulators without moments, the highest optical frequency at Γ, without any longitudinal shift, was typically 1.3% from the measured one (91 crystals) and the entropy at 298 K 1.2% (62), with nine in ten within about 6 and 4%, but one soft polar mode was 30% too low."}, "notes": ["The force constants are from frozen waves at 5 distinct wavevectors, on a superlattice that is at least 12 Å across.", "The LO–TO splitting is from Born charges and ε∞ found by perturbation theory with r²SCAN.", "The optical frequencies at Γ are without the shift of the longitudinal modes.", "The sums over the modes are given whether or not the crystal survives to each temperature, and leave out anharmonicity and thermal expansion.", "An instability between the calculated wavevectors could be missed, as could a weak one to a uniform strain.", "The Debye temperature is that of a Debye spectrum with the same mean frequency, and can lie far from the usual one, which rests on the sound waves.", "The dispersion's lines are in the reciprocal axes of the conventional cell, and run from Γ up to the wave that doubles the primitive cell. A point with * is interpolated, which is least sure for the lowest branches, and can make a real mode imaginary. At ζ = 0 the longitudinal modes have their shift for that direction.", "Wavevectors q are in the reciprocal axes of the conventional cell. After ≡ comes the shortest equivalent one.", "The remaining notes are on the crystal's structure and ground state.", "The gap in r²SCAN is typically 20 to 30% too narrow, by our tests."], "caution": "The crystal's structure or ground state is in some doubt; see the notes after the results.", "values": {"has_imaginary_modes": false, "highest_frequency_cm-1": 665, "optical_frequencies_at_gamma_cm-1": [71, 72, 72, 76, 85, 88, 90, 91, 105, 112, 114, 114, 121, 126, 134, 134, 138, 139, 151, 153, 154, 185, 189, 192, 196, 217, 224, 229, 240, 248, 259, 261, 264, 268, 296, 304, 315, 332, 345, 367, 402, 436, 452, 492, 494, 514, 514, 539, 615, 653, 654], "highest_longitudinal_frequency_at_gamma_cm-1": 658, "frequencies_at_zone_boundary_cm-1": {"q = (0, 0, 1) ≡ (1, 0, 0)": [39, 43, 57, 60, 71, 71, 75, 75, 88, 89, 94, 98, 106, 110, 112, 115, 123, 126, 139, 141, 142, 155, 156, 157, 176, 188, 191, 195, 223, 224, 225, 234, 254, 257, 279, 281, 299, 299, 314, 320, 340, 350, 394, 412, 436, 451, 491, 493, 516, 539, 605, 615, 644, 662], "q = (1/2, 1/2, 0)": [48, 52, 57, 61, 62, 69, 76, 76, 81, 86, 100, 101, 106, 111, 118, 120, 125, 129, 135, 135, 147, 152, 158, 162, 164, 180, 201, 202, 213, 217, 218, 226, 255, 270, 273, 277, 288, 301, 325, 331, 350, 380, 381, 402, 465, 465, 485, 507, 524, 539, 588, 619, 624, 665], "q = (0, 1/2, 1/2)": [51, 52, 70, 73, 75, 79, 82, 82, 84, 86, 90, 93, 97, 103, 114, 115, 120, 125, 132, 141, 143, 159, 164, 172, 175, 178, 196, 201, 212, 229, 245, 261, 263, 267, 271, 273, 284, 288, 321, 327, 372, 383, 385, 394, 433, 433, 497, 502, 523, 525, 608, 618, 643, 649], "q = (1/2, 0, 1/2)": [51, 51, 62, 62, 75, 75, 82, 82, 88, 88, 100, 100, 102, 102, 114, 114, 131, 131, 145, 145, 157, 157, 158, 158, 166, 166, 217, 217, 221, 221, 227, 227, 264, 264, 282, 282, 301, 301, 318, 318, 354, 354, 388, 388, 471, 471, 495, 495, 519, 519, 613, 613, 645, 645]}, "dispersion_cm-1": {"(ζ, 0, 0)": {"ζ = 0": [0, 0, 0, 71, 72, 72, 76, 85, 88, 90, 91, 105, 112, 114, 115, 121, 125, 134, 134, 138, 145, 151, 153, 155, 187, 189, 193, 196, 217, 223, 229, 240, 248, 259, 261, 264, 296, 304, 315, 332, 334, 367, 393, 402, 436, 452, 493, 494, 514, 539, 605, 615, 653, 654], "ζ = 1/2*": [25, 25, 44, 64, 71, 73, 74, 76, 82, 94, 101, 103, 105, 112, 115, 120, 125, 128, 137, 138, 141, 154, 155, 156, 185, 188, 190, 193, 222, 223, 227, 239, 247, 256, 273, 277, 289, 310, 313, 326, 337, 358, 393, 408, 436, 451, 493, 493, 515, 539, 605, 615, 647, 660], "ζ = 1": [39, 43, 57, 60, 71, 71, 75, 75, 88, 89, 94, 98, 106, 110, 112, 115, 123, 126, 139, 141, 142, 155, 156, 157, 176, 188, 191, 195, 223, 224, 225, 234, 254, 257, 279, 281, 299, 299, 314, 320, 340, 350, 394, 412, 436, 451, 491, 493, 516, 539, 605, 615, 644, 662]}, "(0, ζ, 0)": {"ζ = 0": [0, 0, 0, 71, 72, 72, 76, 86, 88, 90, 91, 105, 113, 114, 114, 121, 126, 134, 134, 139, 145, 151, 153, 154, 185, 189, 192, 196, 217, 223, 240, 248, 259, 261, 262, 268, 293, 304, 315, 332, 340, 345, 376, 402, 436, 487, 492, 494, 514, 539, 580, 615, 654, 658], "ζ = 1/2*": [49, 50, 54, 64, 68, 68, 71, 76, 76, 89, 100, 102, 108, 110, 114, 122, 127, 130, 134, 143, 145, 147, 156, 162, 167, 183, 199, 202, 205, 217, 221, 232, 255, 269, 272, 278, 285, 302, 324, 332, 351, 371, 393, 398, 465, 465, 485, 508, 523, 539, 589, 620, 623, 665], "ζ = 1": [39, 43, 57, 60, 71, 71, 75, 75, 88, 89, 94, 98, 106, 110, 112, 115, 123, 126, 139, 141, 142, 155, 156, 157, 176, 188, 191, 195, 223, 224, 225, 234, 254, 257, 279, 281, 299, 299, 314, 320, 340, 350, 394, 412, 436, 451, 491, 493, 516, 539, 605, 615, 644, 662]}, "(0, 0, ζ)": {"ζ = 0": [0, 0, 0, 72, 72, 75, 76, 85, 90, 91, 91, 105, 112, 114, 121, 125, 130, 134, 134, 138, 139, 152, 153, 154, 185, 192, 196, 197, 217, 229, 240, 248, 259, 261, 264, 268, 293, 296, 304, 328, 345, 353, 367, 402, 452, 474, 492, 494, 514, 514, 596, 619, 653, 654], "ζ = 1/2*": [50, 51, 60, 71, 72, 73, 79, 82, 85, 94, 98, 98, 101, 105, 106, 128, 131, 134, 135, 147, 154, 158, 158, 159, 167, 168, 211, 221, 221, 221, 224, 239, 253, 276, 277, 279, 300, 306, 311, 325, 342, 370, 375, 394, 471, 471, 491, 501, 514, 522, 609, 618, 643, 647], "ζ = 1": [39, 43, 57, 60, 71, 71, 75, 75, 88, 89, 94, 98, 106, 110, 112, 115, 123, 126, 139, 141, 142, 155, 156, 157, 176, 188, 191, 195, 223, 224, 225, 234, 254, 257, 279, 281, 299, 299, 314, 320, 340, 350, 394, 412, 436, 451, 491, 493, 516, 539, 605, 615, 644, 662]}}, "density_of_states": {"bin_width_cm-1": 40, "percent_of_modes": [1, 13, 16, 13, 8, 8, 9, 5, 5, 4, 1, 3, 5, 3, 1, 4, 3]}, "mean_frequency_cm-1": 249, "mean_frequency_by_element_cm-1": {"Ba": 104, "Lu": 140, "O": 350}, "debye_temperature_of_the_mean_frequency_K": 477, "widest_gap_cm-1": 41, "branch_groups": [{"branches": 44, "range_cm-1": [0, 413], "kinetic_energy_percent": {"O": 46, "Ba": 27, "Lu": 26}}, {"branches": 6, "range_cm-1": [433, 539], "kinetic_energy_percent": {"O": 95}}, {"branches": 4, "range_cm-1": [580, 665], "kinetic_energy_percent": {"O": 97}}], "zero_point_energy_meV_per_atom": 46.2, "vibrational_free_energy_meV_per_atom": {"50 K": 46, "100 K": 42, "200 K": 26, "298 K": 1, "600 K": -116, "1000 K": -328}, "vibrational_entropy_J_per_K_mol_atoms": {"50 K": 3.3, "100 K": 9.6, "200 K": 20.5, "298 K": 28.6, "600 K": 44.6, "1000 K": 57.0}, "isochoric_heat_capacity_J_per_K_mol_atoms": {"50 K": 6.2, "100 K": 12.4, "200 K": 18.8, "298 K": 21.5, "600 K": 23.9, "1000 K": 24.6}, "isochoric_specific_heat_at_298_K_J_per_g_K": 0.274, "mean_on_site_force_constant_N_per_m": {"Ba": 105, "Lu": 292, "O": 139}, "rms_displacement_along_one_axis_at_298_K_Å": {"Ba": 0.089, "Lu": 0.073, "O": 0.102}, "rms_displacement_along_one_axis_at_0_K_Å": {"Ba": 0.037, "Lu": 0.031, "O": 0.063}, "rms_displacement_by_axis_at_298_K_Å": {"Ba": {"a": 0.081, "b": 0.088, "c": 0.098}, "Lu": {"a": 0.076, "b": 0.07, "c": 0.072}, "O": {"a": 0.098, "b": 0.096, "c": 0.112}}}, "structure": {"cell": {"a": 16.55, "b": 6.312, "c": 6.132}, "sites": [["Ba", "8c", 0.1071, 0.0222, 0], ["Lu", "4a", 0, 0, 0.4933], ["Lu", "4b", 0.25, 0.5691, 0.0316], ["O", "4b", 0.25, 0.6412, 0.3651], ["O", "8c", 0.0113, 0.7456, 0.2461], ["O", "8c", 0.1373, 0.0642, 0.4721]], "relaxed_in": "r²SCAN", "starting_structure": "a calculated one from the Open Quantum Materials Database"}, "ground_state": {"method": "r²SCAN", "program": "dft", "energy_above_hull_meV_per_atom": 36, "magnetic_order": "none"}, "notes_on_the_results": {"notes": ["The zone's boundary is listed only where a wave doubles the cell. The softest mode there has 60% of its kinetic energy on Ba and 34% on Lu, and moves the atoms mostly along c.", "The remaining notes are on the crystal's structure and ground state.", "Another structure of this formula, one built by analogy in space group Pbam, lies 6 meV per atom below the crystal."]}, "run_times": {"this_property": ["r²SCAN single point (18 atoms, 72 k-points): 35 s on 4 vCPUs (AMD EPYC).", "r²SCAN single point, 130 runs: from 15 s (18 atoms, 72 k-points) to 49 s (36 atoms, 36 k-points) on 16 vCPUs (AMD EPYC), summing to 70 min.", "r²SCAN DFPT permittivity and Born charges with their ground state (18 atoms, 72 k-points, further k-points of its own for the field's response): 37 s on 16 vCPUs (AMD EPYC).", "phonopy, phonon spectrum and thermal properties from given force constants (18 atoms): 17 s on 4 vCPUs (Intel Xeon).", "phonopy, phonon density of states from given force constants (18 atoms): 7 s on 4 vCPUs (Intel Xeon).", "phonopy, phonon dispersion from given force constants (18 atoms): 2 s on 4 vCPUs (Intel Xeon).", "Together these used 19 vCPU-hours."]}}